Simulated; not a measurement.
{"formula": "BaPdPtAu3", "space_group": "P-6m2", "property": "plasma frequency and Fermi velocity", "method": {"name": "r²SCAN", "program": "The DFT code and BoltzTraP2 26.3.1", "known_error": "In our tests on 28 metals, its plasma frequencies missed the measured ones by 13% in the median and were mostly too high, most of all in the magnets Fe and FeSn, at 1.7 and 2.6 times the measured."}, "notes": ["BoltzTraP2 interpolated the bands from 330 irreducible k-points. The sums over the Fermi surface are at 300 K, without spin–orbit coupling. The plasma frequency is Drude's, unscreened. All electrons are taken to have one mean free path λ, which isn't calculated. Correlations that make electrons heavier are left out."], "values": {"plasma_frequency_eV": 4.7, "rms_fermi_velocity_1e5_m_per_s": 8.21, "resistivity_times_mean_free_path_1e-16_ohm_m2": 18.8, "lowest_plasma_frequency_eV": 4.51, "highest_plasma_frequency_eV": 5.08, "resistivity_times_mean_free_path_along_best_axis_1e-16_ohm_m2": 16.1, "resistivity_times_mean_free_path_along_worst_axis_1e-16_ohm_m2": 20.5}, "structure": {"cell": {"a": 5.684, "c": 4.485}, "sites": [["Ba", "1a", 0, 0, 0], ["Pd", "1c", "1/3", "2/3", 0], ["Pt", "1e", "2/3", "1/3", 0], ["Au", "3k", 0.4997, 0.5003, 0.5]], "relaxed_in": "r²SCAN", "starting_structure": "a calculated one from the Open Quantum Materials Database"}, "ground_state": {"method": "r²SCAN", "program": "dft", "energy_above_hull_meV_per_atom": 27, "magnetic_order": "none"}, "notes_on_the_results": {"notes": ["The plasma frequency is 4.51 eV in the ab plane and 5.08 along c, with a root mean square of 4.70. On their own k-mesh, these sums have 0.26 states per eV and atom at the Fermi level.", "The resistivity times λ is 20.5 × 10⁻¹⁶ Ω m² in the ab plane and 16.1 along c, with a harmonic mean of 18.8."]}, "run_times": {"this_property": ["r²SCAN single point with band energies, 2 runs (6 atoms, 441 k-points): 20 s (bands at 60 k-points) and 31 s (bands at 152 k-points) on 4 vCPUs (AMD EPYC).", "r²SCAN single point with band energies, 3 runs (6 atoms, 441 k-points): from 12 s (bands at 330 k-points) to 16 s (bands at 320 k-points) on 16 vCPUs (AMD EPYC), summing to 41 s.", "BoltzTraP2, band interpolation and Boltzmann transport, 3 runs (6 atoms, 5 bands): from 10 s (152 irreducible k-points) to 11 s (330 irreducible k-points) on 4 vCPUs (Intel Xeon), summing to 32 s.", "Together these used 16 vCPU-minutes."]}}